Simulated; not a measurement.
{"formula": "BaSr3Sb2O", "space_group": "I4mm", "property": "refractive index and optical absorption", "method": {"name": "r²SCAN+rVV10 by independent particles, moved to HSE06's gap, without excitons, local fields, phonons or spin–orbit coupling", "program": "dft", "known_error": "In our tests on 54 crystals with direct gaps over 1.2 eV, it missed the refractive index measured below the gap by 3% on average, while Abbe numbers were about a quarter too high, and absorption near the edge was often only half the measured."}, "notes": ["If p, d or f levels of Sb form a band edge, spin–orbit coupling mixes them, which can shrink the spread between polarisations.", "The onsets share the error of HSE06's gap. In our tests on 150 semiconductors to which it gave 1 to 4 eV, HSE06 missed the measured gap by 0.3 eV on average, and was up to about 1 eV too narrow in ionic ones.", "Coordinates of k are in the reciprocal axes of the conventional cell.", "The remaining notes are on the crystal's structure and ground state.", "Without spin–orbit coupling, a narrow gap in r²SCAN+rVV10 of a compound of Sb, Te, Hg or Tl can be too wide as well as too narrow.", "With spin–orbit coupling a gap in r²SCAN+rVV10 is usually too narrow, so it needn't be nearer the real one than the gap without."], "caution": "Some of these results are doubtful; see the notes after them.", "values": {"refractive_index_at_long_wavelengths": 2.73, "electronic_permittivity": 7.43, "refractive_index_at_589_nm": 3.13, "refractive_index_at_589_nm_by_polarisation": {"across c": 3.13, "along c": 3.14}, "birefringence_at_long_wavelengths": 0.084, "birefringence_at_589_nm": 0.005, "abbe_number": null, "onset_of_direct_absorption_at_1_per_μm_eV": 1.37, "onset_above_band_gap_eV": 0.02, "onset_of_direct_absorption_at_10_per_μm_eV": 2.5, "direct_absorption_at_589_nm_per_μm": 4.9, "efficiency_of_an_ideal_solar_cell_0.5_μm_thick_by_direct_absorption_percent": 32.3}, "structure": {"cell": {"a": 5, "c": 17.686}, "sites": [["Ba", "2a", 0, 0, 0], ["Sr", "2a", 0, 0, 0.3366], ["Sr", "4b", 0, 0.5, 0.1767], ["Sb", "2a", 0, 0, 0.5397], ["Sb", "2a", 0, 0, 0.8085], ["O", "2a", 0, 0, 0.1905]], "relaxed_in": "r²SCAN+rVV10", "starting_structure": "a calculated one, made by putting other elements into a structure from the Materials Project or the Crystallography Open Database and relaxing it with the learned potential PET-OMat"}, "ground_state": {"method": "r²SCAN+rVV10", "program": "dft", "energy_above_hull_meV_per_atom": 0, "magnetic_order": "none"}, "notes_on_the_results": {"notes": ["Every transition is moved up by 0.26 eV, which makes the least direct gap 1.34 eV, as in HSE06. That is also its band gap.", "The transition across r²SCAN+rVV10's least direct gap, at the zone-boundary point k = (0, 0, 1), is allowed: its Kane energy 2|p|²/m is 3.54 eV, as a mean over polarisations (5.3 across c and 0.00 along c). That is summed over the 2 transitions within about 0.03 eV of the lowest.", "Some polarisation reaches 1 per μm at 1.35 eV, and at 2.12 eV all of them do, a spread of 0.76 eV. By axis, it is first reached at 1.35 eV across c and 2.12 eV along c.", "Up to 8 eV, the mean ε₂, smoothed, has peaks of 12 at 3.2 eV and 8.5 at 4.6 eV.", "Light of 589 nm lies above the direct gap, so the index there is the real part of a complex one, which we haven't tested and which can change fast with the wavelength. The mean index rises by 0.4320 from 656 to 486 nm, for an Abbe number of 4.9, which doesn't count, since the crystal absorbs at or near those wavelengths.", "Sunlight (AM1.5G) offers 34.9 mA/cm² above the band gap of 1.34 eV, of which a film 500 nm thick on a mirror, with no reflection at its front, absorbs 33.5. With only the radiative loss of a perfect absorber with that gap, a film's efficiency would be 32.3%.", "Spin–orbit coupling, which is left out, narrows the least direct gap by 0.21 eV, and may move the onsets by as much. The absorption at 589 nm could then be much stronger."]}, "run_times": {"this_property": ["HSE06 single point (7 atoms, 64 k-points): 19 s on 16 vCPUs (AMD EPYC).", "r²SCAN+rVV10 single point with independent-particle optics, 2 runs (7 atoms, 72 k-points): 28 s (1 k-point for the optics, 32 empty bands) and 1.9 min (59 empty bands) on 4 vCPUs (AMD EPYC).", "Together these used 14 vCPU-minutes."]}}